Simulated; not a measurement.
{"formula": "PbFeIn2O6", "space_group": "R3", "property": "relaxed structure and formation energy", "method": {"name": "r²SCAN+U (U = 2.5 eV on Fe)", "program": "dft", "known_error": "On oxides and halides with a U in our tests, it missed measured formation enthalpies by 0.03 eV per atom and volumes by 1% on average. Its competing phases and elements may have used any of our builds. Put on one zero, their energies agreed within 0.13 meV per atom in nine of ten, but about one magnetic run in fifty ended in another state."}, "notes": ["A learned potential took the relaxation's first steps, and DFT finished it. No distortion of lower symmetry was looked for, except any that an order of spins or orbitals brings, so the crystal may be unstable against one.", "The values with spin–orbit coupling rest on a further run, with no atom moved and the spins started along c. All the others leave it out. In our tests on four compounds of Pb, formation energies lay 0.12 eV per atom below measured enthalpies on average without the coupling, and 0.03 below with it.", "The hull is built from a list of measured and predicted phases of these elements, in the same method. Most of those were relaxed by a learned potential and then loosely by DFT, which in a few left the potential's cell as it was.", "The energies of the metals with a U, and of O₂, F₂ and Cl₂, each have a shift that is fitted to measured formation enthalpies.", "The states at the Fermi level are averaged over about 0.1 eV.", "A label such as In1 counts that element's sites, in the structure's order.", "The formation energy is relative to fcc Pb, Fe's fitted energy, tetragonal In and O₂'s fitted energy.", "Our list of phases has no other structure of this formula, so none was compared.", "r²SCAN+U can choose the wrong magnetic order, or give one to a crystal that really has none."], "caution": "Some of these results are doubtful; see the notes after them.", "structure": {"cell": {"a": 5.507, "c": 14.641}, "sites": [["Pb", "3a", 0, 0, 0], ["Fe", "3a", 0, 0, 0.4856], ["In", "3a", 0, 0, 0.2726], ["In", "3a", 0, 0, 0.7827], ["O", "9b", 0.0232, 0.2893, 0.3862], ["O", "9b", 0.0242, 0.6833, 0.5446]], "relaxed_in": "r²SCAN+U (U = 2.5 eV on Fe)", "before_relaxation": {"source": "a calculated one from the Alexandria database", "space_group": "R3", "cell": {"a": 5.573, "c": 14.854}, "sites": [["Pb", "3a", 0, 0, 0], ["Fe", "3a", 0, 0, 0.486], ["In", "3a", 0, 0, 0.2738], ["In", "3a", 0, 0, 0.784], ["O", "9b", 0.0206, 0.2878, 0.3886], ["O", "9b", 0.0252, 0.6849, 0.5467]]}}, "values": {"formation_energy_eV_per_atom": -1.59, "energy_above_hull_meV_per_atom": 104, "band_gap_eV": 0.0, "states_at_fermi_level_per_eV_per_atom": 0.14, "unenhanced_sommerfeld_coefficient_mJ_per_K2_per_mol_of_atoms": 0.33, "density_g_per_cm3": 7.63, "volume_Å3_per_atom": 12.82, "magnetic_order": "ferromagnetic", "kind_of_order_is_decided_in_this_method": true, "net_moment_μB_per_formula_unit": 4.11, "formation_energy_with_spin_orbit_eV_per_atom": -1.561, "band_gap_with_spin_orbit_eV": 0.0, "states_at_fermi_level_with_spin_orbit_per_eV_per_atom": 0.14, "dimensions_of_bonding": 3, "is_polar": true, "nearest_neighbours_Å": {"Fe–O": 2.01, "In–O": 2.13, "Pb–O": 2.23}, "neighbours": {"Pb": "6 O (3 at 2.23 and 3 at 2.50 Å)", "Fe": "6 O (3 at 2.01 and 3 at 2.11 Å) [FeO₆ octahedron, angles 78 to 103°]", "In1": "6 O (3 at 2.15 and 3 at 2.26 Å) [InO₆ octahedron, angles 72 to 104°]", "In2": "6 O (3 at 2.13 and 3 at 2.24 Å) [InO₆ octahedron, angles 78 to 103°]", "O1": "1 Fe at 2.11 Å, 2 In at 2.13 and 2.26 Å and 1 Pb at 2.23 Å", "O2": "1 Fe at 2.01 Å, 2 In at 2.15 and 2.24 Å and 1 Pb at 2.50 Å"}, "shortest_distances_of_other_pairs_Å": {"Fe–In": 3.12, "Pb–In": 3.18, "Pb–Fe": 3.88, "In–In": 3.92}, "lowest_mixture_of_other_formulas": [{"formula": "In2O3", "space_group": "Ia-3", "share_of_atoms": 0.5, "formation_energy_eV_per_atom": -1.94, "structure_is_from": "the Materials Project"}, {"formula": "Fe2O3", "space_group": "R-3c", "share_of_atoms": 0.25, "formation_energy_eV_per_atom": -1.703, "structure_is_from": "the Materials Project"}, {"formula": "Pb3O4", "space_group": "P4_2/mbc", "share_of_atoms": 0.175, "formation_energy_eV_per_atom": -1.251, "structure_is_from": "the Materials Project"}, {"formula": "PbO2", "space_group": "P4_2/mnm", "share_of_atoms": 0.075, "formation_energy_eV_per_atom": -1.063, "structure_is_from": "the Materials Project"}], "energy_above_that_mixture_meV_per_atom": 104}, "notes_on_the_results": {"notes": ["Through its 6 O, Pb shares a face with 1 In, edges with 3 In, and corners with 6 Fe and 3 In. Through its 6 O, Fe shares a face with 1 In, edges with 3 In, and corners with 6 Pb and 3 In. Through its 6 O, In1 shares a face with 1 Fe, edges with 3 Pb, and corners with 3 Fe and 6 In (In–O–In 127 to 138°). Through its 6 O, In2 shares a face with 1 Pb, edges with 3 Fe, and corners with 3 Pb and 6 In (In–O–In 127 to 138°).", "Occupations of the d shells' natural orbitals, out of 1 for each spin, with U = 2.5 eV on Fe: Fe, majority 1.00 × 3, 0.99 × 2 and minority 0.26 × 2, 0.10 × 3.", "The electrons with a U may settle in several states, and this is the lowest that a search found in this cell.", "Its electrons could fill whole bands, but these overlap the next by at least 0.98 eV.", "The crystal comes out as a metal with its U, which suits insulators: a U favours moments, and an order of charges or orbitals that would open a gap can be missed."]}, "run_times": {"relaxation_and_ground_state": ["The learned potential PET-OMat, first guess at the structure, which DFT may not use (10 atoms): 8 s on 4 vCPUs (AMD EPYC).", "r²SCAN+U single point, 9 runs (10 atoms): from 8 s (50 k-points, spin-polarised, light settings) to 17 s (196 k-points, spin-polarised, light settings) on 4 vCPUs (Intel Xeon), summing to 1.8 min.", "r²SCAN+U single point, 7 runs (spin-polarised): from 5 s (20 atoms, 81 k-points, light settings) to 51 s (20 atoms, 150 k-points) on 16 vCPUs, summing to 3.3 min.", "r²SCAN+U search for the lowest filling of the orbitals, 2 runs (10 atoms, 25 k-points, spin-polarised, light settings): 9 to 12 s each on 4 vCPUs (Intel Xeon).", "r²SCAN+U relaxation, 3 runs (spin-polarised, 6 steps): from 20 s (20 atoms, 72 k-points) to 3.0 min (40 atoms, 98 k-points) on 16 vCPUs, summing to 4.0 min.", "r²SCAN+U single point with band energies, 2 runs (10 atoms, 9×9×9 k-mesh, spin-polarised): 9 s (bands at 10 k-points) and 54 s (bands at 294 k-points) on 16 vCPUs.", "r²SCAN+U single point with density of states (10 atoms, 196 k-points, 1,568-point k-mesh for the density of states, spin-polarised): 34 s on 16 vCPUs (Intel Xeon).", "r²SCAN+U+SOC single point with density of states (10 atoms, 196 k-points, 1,568-point k-mesh for the density of states): 1.8 min on 16 vCPUs (Intel Xeon).", "Together these used 3.0 vCPU-hours."]}}